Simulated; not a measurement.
{"material": "amorphous Dy₀.₇Ga₀.₃O₁.₅ on 4H-SiC", "family": "amorphous insulators on GaN and silicon carbide", "design": {"channel": "4H-SiC", "host": "Dy", "guest": "Ga", "share": 0.3, "nitrogen": 0}, "what": "one cell of amorphous Dy₀.₇Ga₀.₃O₁.₅", "formula": "Dy28Ga12O60", "method": "Quenched from the melt with the learned potential PET-MAD, which also gave the vibrations, and relaxed with its cell in r²SCAN (our DFT code). The gap with vibrations is from one snapshot, so its difference from the gap at rest is noisy. A gap is at Γ. It passes over one filled level for every 20 anions, and up to as many empty ones that are spread over fewer than ten atoms. The optical permittivity is from r²SCAN in VASP.", "check_against_measurements": {"summary": "Barriers for holes were compared with 18 photoemission values from three groups, mostly of simple oxides on GaN. A change of insulator within one group's values was 0.63 eV off, against 1.03 eV for predicting no change, but among the metal oxides alone it was hardly better than predicting no change. Barriers for electrons failed the same check (1.6 eV off, no better than no change), and oxynitrides, the interface's own dipole and the other properties are unchecked.", "properties": {"barrier for holes": {"bar": "missed, with an error in a change of 0.63 eV, where 0.5 was allowed and predicting no change gives 1.03", "least_change_taken_as_resolved": "0.65 eV"}}, "failed": {"barrier for electrons": "an error in a change of 1.63 eV, against a bar of 0.50 and 1.60 for predicting no change"}}, "known_limit": "Against 12 measured cases on GaN and SiC, ten of this method's conduction edges were within about 0.8 eV, as often high as low. MgO's was about 3 eV too low, and that of an oxide of Al and Ti 1.5 eV too high. So a change in the barrier for electrons between insulators was no better than predicting none. Where our DFT code holds a lanthanide's 4f shell in the core, it uses pslibrary's PAW files with an added f projector. That projector was set by agreement with VASP, so a repeat in VASP isn't wholly independent.", "caveats": ["The learned potential treated Dy as Y. DFT has Dy with its 4f shell in the core, so the edges leave out any 4f levels.", "By our own rule, a cell is partly crystallised if its cations' strongest Bragg peak is over half a perfect crystal's. Glassy ones have 0.15 to 0.4 of it, and some lie between.", "The hybrid's gaps of these glasses can miss those of real films by about 2 eV either way. Silica's is 9.9 eV against a measured 8.9 (Afanas'ev and Stesmans, 2000), and MgO's barriers on GaN are 2.3 eV for holes and 0.1 for electrons, against a measured 1.2 and 2.8 (Supardan and colleagues, 2019)."], "quench_ps": 13.8, "partly_crystallised": false, "density_g_cm3": 7.49, "optical_permittivity_zz": 3.719, "gap_ev": {"r2scan": 3.728, "hse06": 4.756, "dielectric_dependent_pbe0": 5.668, "dielectric_dependent_pbe0_with_vibrations": 5.46}, "cations": {"Dy": {"anions_around": 6.393, "median_bond_angstrom": 2.292}, "Ga": {"anions_around": 4.167, "median_bond_angstrom": 1.866}}, "largest_force_left_ev_angstrom": 0.033, "structure_from_learned_potential": {"lattice_angstrom": [[11.201, 0.0, 0.0], [0.0, 11.201, 0.0], [0.0, 0.0, 11.201]], "sites_fractional": [["O", 0.0728, 0.6773, 0.4006], ["Dy", 0.477, 0.2783, 0.7125], ["Dy", 0.5434, 0.7807, 0.9431], ["O", 0.6236, 0.5895, 0.3296], ["Dy", 0.6542, 0.1654, 0.464], ["O", 0.8008, 0.2161, 0.8717], ["Ga", 0.7753, 0.3065, 0.7431], ["Dy", 0.4403, 0.4571, 0.0044], ["O", 0.679, 0.9253, 0.8669], ["Ga", 0.3028, 0.6162, 0.7847], ["Dy", 0.4268, 0.9608, 0.2925], ["O", 0.5858, 0.0828, 0.2962], ["O", 0.3786, 0.2973, 0.3075], ["O", 0.2054, 0.5846, 0.6515], ["O", 0.3566, 0.5906, 0.4245], ["Dy", 0.8865, 0.9512, 0.461], ["O", 0.5577, 0.1246, 0.805], ["O", 0.8376, 0.9883, 0.6532], ["Dy", 0.4401, 0.9979, 0.6641], ["O", 0.5885, 0.4207, 0.1242], ["O", 0.5926, 0.1134, 0.0457], ["Dy", 0.9543, 0.7806, 0.2361], ["O", 0.6409, 0.3314, 0.3631], ["O", 0.2326, 0.7295, 0.8959], ["O", 0.2845, 0.4736, 0.1297], ["O", 0.6669, 0.6425, 0.8861], ["O", 0.3242, 0.1461, 0.7667], ["O", 0.1452, 0.2401, 0.6043], ["O", 0.9472, 0.8258, 0.8522], ["Dy", 0.0721, 0.4352, 0.7303], ["Ga", 0.5883, 0.7004, 0.2095], ["Ga", 0.2588, 0.5012, 0.5218], ["O", 0.8228, 0.0419, 0.0409], ["O", 0.8348, 0.7534, 0.4331], ["O", 0.0707, 0.0307, 0.768], ["O", 0.0842, 0.2789, 0.8468], ["Ga", 0.2623, 0.8756, 0.8195], ["O", 0.2715, 0.0548, 0.1847], ["Dy", 0.2349, 0.8597, 0.0967], ["Ga", 0.5943, 0.5543, 0.7616], ["O", 0.0594, 0.9327, 0.37], ["O", 0.0498, 0.9064, 0.1219], ["O", 0.046, 0.1669, 0.0726], ["Dy", 0.2211, 0.2754, 0.1553], ["Dy", 0.3155, 0.6298, 0.2415], ["O", 0.4504, 0.917, 0.0939], ["Ga", 0.7105, 0.8969, 0.7092], ["Dy", 0.997, 0.2724, 0.4776], ["Dy", 0.9105, 0.1275, 0.2104], ["O", 0.6032, 0.9214, 0.5788], ["Dy", 0.1994, 0.8296, 0.4792], ["Ga", 0.962, 0.6914, 0.5236], ["O", 0.7496, 0.7427, 0.668], ["Dy", 0.6435, 0.7375, 0.4895], ["O", 0.6021, 0.5557, 0.5777], ["O", 0.2772, 0.8756, 0.6555], ["Dy", 0.1384, 0.5543, 0.0066], ["Ga", 0.1679, 0.038, 0.3097], ["O", 0.2897, 0.8189, 0.2948], ["O", 0.9108, 0.332, 0.6444], ["O", 0.6669, 0.2938, 0.6185], ["O", 0.8878, 0.5982, 0.2044], ["Dy", 0.5373, 0.2472, 0.1866], ["Dy", 0.9466, 0.3155, 0.9903], ["O", 0.8556, 0.1423, 0.4221], ["O", 0.1067, 0.1914, 0.3243], ["Dy", 0.0063, 0.0014, 0.9626], ["O", 0.4591, 0.6558, 0.1084], ["Dy", 0.505, 0.454, 0.4294], ["Dy", 0.8468, 0.6494, 0.8196], ["Ga", 0.9724, 0.9123, 0.7178], ["Dy", 0.7521, 0.4525, 0.2314], ["Dy", 0.2962, 0.2247, 0.4679], ["Dy", 0.0373, 0.5095, 0.2897], ["O", 0.7535, 0.4726, 0.7561], ["O", 0.3738, 0.3855, 0.5667], ["O", 0.3856, 0.2604, 0.045], ["O", 0.2188, 0.9784, 0.943], ["Dy", 0.7854, 0.4684, 0.5576], ["O", 0.4267, 0.9102, 0.8407], ["O", 0.9389, 0.5773, 0.634], ["Dy", 0.6763, 0.9597, 0.1532], ["O", 0.2841, 0.0201, 0.4353], ["O", 0.8287, 0.2902, 0.1526], ["O", 0.5642, 0.8226, 0.3226], ["O", 0.5186, 0.4221, 0.8273], ["Dy", 0.4119, 0.0775, 0.9573], ["O", 0.9834, 0.5081, 0.889], ["O", 0.065, 0.4082, 0.1215], ["O", 0.8919, 0.4248, 0.3949], ["O", 0.6824, 0.7741, 0.1004], ["Ga", 0.6937, 0.0922, 0.914], ["O", 0.1395, 0.6768, 0.159], ["O", 0.4581, 0.6596, 0.785], ["Ga", 0.1605, 0.1675, 0.753], ["O", 0.1485, 0.4156, 0.4357], ["O", 0.0234, 0.835, 0.5828], ["O", 0.4697, 0.1561, 0.5442], ["O", 0.2597, 0.4828, 0.8705], ["O", 0.8323, 0.9446, 0.2711]]}, "structure_after_r2scan": {"lattice_angstrom": [[11.128, -0.24, -0.07], [-0.24, 11.507, -0.101], [-0.07, -0.101, 10.994]], "sites_fractional": [["O", 0.0472, 0.6968, 0.401], ["Dy", 0.481, 0.2747, 0.717], ["Dy", 0.5386, 0.7779, 0.9348], ["O", 0.6357, 0.5785, 0.3287], ["Dy", 0.6596, 0.1672, 0.4687], ["O", 0.7973, 0.2234, 0.8735], ["Ga", 0.7795, 0.3174, 0.7481], ["Dy", 0.4498, 0.4512, 0.0102], ["O", 0.6718, 0.9264, 0.8693], ["Ga", 0.3133, 0.6089, 0.7885], ["Dy", 0.4289, 0.9475, 0.2962], ["O", 0.5881, 0.0756, 0.297], ["O", 0.3869, 0.294, 0.3138], ["O", 0.2138, 0.5727, 0.6548], ["O", 0.3721, 0.5827, 0.4233], ["Dy", 0.8795, 0.9614, 0.4546], ["O", 0.55, 0.1192, 0.8028], ["O", 0.8156, 0.9961, 0.6478], ["Dy", 0.4252, 0.9972, 0.6591], ["O", 0.5937, 0.408, 0.1331], ["O", 0.5875, 0.1134, 0.0419], ["Dy", 0.8982, 0.7779, 0.2214], ["O", 0.6514, 0.3259, 0.3701], ["O", 0.2403, 0.7183, 0.899], ["O", 0.3036, 0.475, 0.1448], ["O", 0.6752, 0.6538, 0.8819], ["O", 0.3171, 0.1454, 0.7681], ["O", 0.1465, 0.2508, 0.6039], ["O", 0.9422, 0.8393, 0.845], ["Dy", 0.0698, 0.4429, 0.7275], ["Ga", 0.6092, 0.6872, 0.2072], ["Ga", 0.2723, 0.4967, 0.5228], ["O", 0.8205, 0.0483, 0.0359], ["O", 0.8116, 0.7668, 0.4207], ["O", 0.0477, 0.0559, 0.7729], ["O", 0.0913, 0.2957, 0.8494], ["Ga", 0.2571, 0.8606, 0.8204], ["O", 0.2777, 0.0333, 0.1827], ["Dy", 0.2133, 0.8461, 0.1043], ["Ga", 0.6018, 0.5533, 0.7617], ["O", 0.053, 0.9543, 0.3657], ["O", 0.0286, 0.8793, 0.1144], ["O", 0.0514, 0.1649, 0.0768], ["Dy", 0.2288, 0.2904, 0.1677], ["Dy", 0.3484, 0.6446, 0.2427], ["O", 0.4635, 0.9055, 0.0952], ["Ga", 0.6971, 0.8927, 0.7069], ["Dy", 0.0039, 0.2859, 0.4693], ["Dy", 0.9094, 0.1274, 0.2119], ["O", 0.5766, 0.9005, 0.5837], ["Dy", 0.1773, 0.8407, 0.4732], ["Ga", 0.9324, 0.71, 0.5226], ["O", 0.7531, 0.749, 0.6616], ["Dy", 0.6248, 0.7253, 0.494], ["O", 0.6058, 0.5479, 0.5784], ["O", 0.2583, 0.8737, 0.6551], ["Dy", 0.1528, 0.5441, 0.0103], ["Ga", 0.176, 0.0452, 0.3097], ["O", 0.2802, 0.816, 0.3015], ["O", 0.9125, 0.341, 0.6403], ["O", 0.6675, 0.2957, 0.6244], ["O", 0.8892, 0.5892, 0.1927], ["Dy", 0.5391, 0.2382, 0.1878], ["Dy", 0.955, 0.3096, 0.9945], ["O", 0.8617, 0.1496, 0.4207], ["O", 0.1297, 0.1963, 0.3313], ["Dy", 0.0046, 0.9979, 0.9661], ["O", 0.4867, 0.6446, 0.093], ["Dy", 0.5068, 0.442, 0.418], ["Dy", 0.8566, 0.6561, 0.816], ["Ga", 0.9555, 0.9327, 0.7147], ["Dy", 0.764, 0.4417, 0.2331], ["Dy", 0.3, 0.2199, 0.4747], ["Dy", 0.0482, 0.5335, 0.292], ["O", 0.7614, 0.4776, 0.7593], ["O", 0.3811, 0.3819, 0.5672], ["O", 0.385, 0.255, 0.0493], ["O", 0.2084, 0.9604, 0.9424], ["Dy", 0.785, 0.4654, 0.5532], ["O", 0.4204, 0.9074, 0.8385], ["O", 0.9314, 0.5905, 0.6276], ["Dy", 0.6695, 0.964, 0.1399], ["O", 0.2895, 0.0197, 0.4409], ["O", 0.8332, 0.2831, 0.1545], ["O", 0.533, 0.7867, 0.3186], ["O", 0.5272, 0.4235, 0.8287], ["Dy", 0.4012, 0.0693, 0.9603], ["O", 0.9922, 0.5176, 0.8872], ["O", 0.0733, 0.4085, 0.1281], ["O", 0.8997, 0.4326, 0.3929], ["O", 0.7161, 0.7763, 0.1227], ["Ga", 0.6891, 0.0956, 0.907], ["O", 0.1638, 0.6631, 0.163], ["O", 0.4673, 0.6603, 0.7751], ["Ga", 0.1555, 0.1803, 0.7551], ["O", 0.1512, 0.4271, 0.4301], ["O", 0.0026, 0.853, 0.5791], ["O", 0.4737, 0.1551, 0.5467], ["O", 0.2805, 0.481, 0.8799], ["O", 0.8192, 0.9572, 0.2676]]}, "run_times": ["r²SCAN and HSE06 on the channel's crystal in our DFT code (8 atoms): 8 s on 16 vCPUs (Intel Xeon).", "melt, quench and vibrations of the glass with PET-MAD, 6 runs (100 atoms): 1,215 to 1,821 s each on 4 vCPUs (AMD EPYC, Intel Xeon).", "r²SCAN relaxation of the glass in our DFT code, 6 runs (100 atoms): 254 to 564 s each on 16 vCPUs (AMD EPYC, Intel Xeon).", "levels of the glass in our DFT code, once with HSE06 and twice with dielectric-dependent PBE0, 6 runs (100 atoms): 234 to 419 s each on 16 vCPUs (AMD EPYC).", "melt and quench of the insulator on the channel with PET-MAD, 10 runs (280 atoms): 932 to 1,899 s each on 16 vCPUs (AMD EPYC).", "r²SCAN relaxation of the stack in our DFT code, 10 runs (376 atoms): 204 to 371 s each on 16 vCPUs (AMD EPYC)."]}